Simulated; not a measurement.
{"formula": "La12Ni6Al", "space_group": "Im-3", "property": "plasma frequency and Fermi velocity", "method": {"name": "r²SCAN", "program": "The DFT code and BoltzTraP2 26.3.1", "known_error": "In our tests on 28 metals, its plasma frequencies missed the measured ones by 13% in the median and were mostly too high, most of all in the magnets Fe and FeSn, at 1.7 and 2.6 times the measured."}, "notes": ["BoltzTraP2 interpolated the bands from 1269 irreducible k-points. The sums over the Fermi surface are at 300 K, without spin–orbit coupling. The plasma frequency is Drude's, unscreened. All electrons are taken to have one mean free path λ, which isn't calculated. Correlations that make electrons heavier are left out."], "values": {"plasma_frequency_eV": 2.11, "rms_fermi_velocity_1e5_m_per_s": 2.25, "resistivity_times_mean_free_path_1e-16_ohm_m2": 26.6}, "structure": {"cell": {"a": 10.18}, "sites": [["La", "24g", 0, 0.1808, 0.31], ["Ni", "12e", 0.126, 0, 0.5], ["Al", "2a", 0, 0, 0]], "relaxed_in": "r²SCAN", "starting_structure": "a calculated one from the Alexandria database"}, "ground_state": {"method": "r²SCAN", "program": "dft", "energy_above_hull_meV_per_atom": 5, "magnetic_order": "none"}, "notes_on_the_results": {"notes": ["On their own k-mesh, these sums have 0.94 states per eV and atom at the Fermi level."]}, "run_times": {"this_property": ["r²SCAN single point with band energies, 12 runs (19 atoms, 5×5×5 k-mesh): from 13 s (bands at 18 k-points) to 1.9 min (bands at 634 k-points) on 16 vCPUs (AMD EPYC), summing to 13 min.", "BoltzTraP2, band interpolation and Boltzmann transport, 6 runs (19 atoms): from 3 s (12 bands, 18 irreducible k-points) to 21 s (16 bands, 1,269 irreducible k-points) on 4 vCPUs (Intel Xeon), summing to 41 s.", "Together these used 3.5 vCPU-hours."]}}